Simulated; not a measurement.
{"series": "Core levels after a step on amorphous SiO₂ with 4.1 OH per nm²: first Si(nPr)L₃ binds at O–H and loses L as HL; and in this step the grafted group loses L as HL to another O–H", "what_changes": "the ligand L", "about": "These values are gathered from the members' own records, and the series may have further members that aren't given here. A pair of members is compared in the methods that have both. The methods disagree on it if two put it in opposite orders, each by more than any stated margin, and it's otherwise too close to tell if one is within that margin. Signs are counted likewise. A percentage is null where the mean size is within the margin. Agreement between methods doesn't show that they're right.", "quantities": [{"quantity": "Si 2p3/2 binding energy from the clean face's vacuum level, in eV", "methods_and_checks": ["Plane-wave PAW DFT in VASP 6.6.1, as the difference of total energies with and without a core hole, corrected on a surface for the hole's periodic images. Each functional takes the same structure, which r²SCAN+rVV10 in our DFT code relaxed, mostly from a learned potential's proposal. Each element's binding energies are tied to one measured line, so the functionals' agreement on their size shows little, and it's their changes between members that test them. The runs have a frozen core, and on our test molecules r²SCAN's 2p shifts of Al, Si, P and S were on average 6 to 7% larger than all-electron PySCF's, by up to 0.6 eV, and some metals' were off by as large a share or more. A small shift whose initial- and final-state parts nearly cancel can be off by a larger one. A member with unlike atoms of an element gives the sort that its note names. Unless the quantity names an element, that atom can be of another element from one member to the next, as the one that binds comes first. Outside metals each face has its own zero, its vacuum level, so a change of binding energy between faces includes that of their potentials, and spectra wouldn't show it as it stands. Members can differ in their site and coverage, and their own records have the known errors."], "members": [{"member": "Cl", "note": "2p3/2 of Si in C3H7ClSi, bonded to C and Cl, and to 2 O of the surface; its sort is unchecked against measurements", "r²SCAN": 108.5, "HSE06": 108.56, "PBEsol": 108.32}, {"member": "OMe", "note": "2p3/2 of Si in C4H10OSi, bonded to O and C, and to 2 O of the surface; its sort is unchecked against measurements", "r²SCAN": 108.14, "HSE06": 108.19, "PBEsol": 107.98}], "agreement": {"margin": 0.1, "all methods": {"on_each_member's_sign": {"agree": 2, "disagree": 0}, "on_each_pair's_order": {"agree": 1, "disagree": 0}}, "HSE06 against r²SCAN": {"on_each_member's_sign": {"agree": 2, "disagree": 0}, "on_each_pair's_order": {"agree": 1, "disagree": 0}, "mean_difference": 0.055, "mean_absolute_difference_as_percent_of_the_mean_size": 0.1, "mean_absolute_difference_in_changes_between_members_as_percent_of_their_mean_size": 2.8}, "PBEsol against r²SCAN": {"on_each_member's_sign": {"agree": 2, "disagree": 0}, "on_each_pair's_order": {"agree": 1, "disagree": 0}, "mean_difference": -0.17, "mean_absolute_difference_as_percent_of_the_mean_size": 0.2, "mean_absolute_difference_in_changes_between_members_as_percent_of_their_mean_size": 5.6}}}, {"quantity": "C 1s binding energy from the clean face's vacuum level, in eV", "methods_and_checks": ["Plane-wave PAW DFT in VASP 6.6.1, as the difference of total energies with and without a core hole, corrected on a surface for the hole's periodic images. Each functional takes the same structure, which r²SCAN+rVV10 in our DFT code relaxed, mostly from a learned potential's proposal. Each element's binding energies are tied to one measured line, so the functionals' agreement on their size shows little, and it's their changes between members that test them. The runs have a frozen core, and on our test molecules r²SCAN's 2p shifts of Al, Si, P and S were on average 6 to 7% larger than all-electron PySCF's, by up to 0.6 eV, and some metals' were off by as large a share or more. A small shift whose initial- and final-state parts nearly cancel can be off by a larger one. A member with unlike atoms of an element gives the sort that its note names. Unless the quantity names an element, that atom can be of another element from one member to the next, as the one that binds comes first. Outside metals each face has its own zero, its vacuum level, so a change of binding energy between faces includes that of their potentials, and spectra wouldn't show it as it stands. Members can differ in their site and coverage, and their own records have the known errors."], "members": [{"member": "Cl", "note": "1s of C in C3H7ClSi, bonded to 2 H, C and Si; its sort is unchecked against measurements", "r²SCAN": 290.21, "HSE06": 290.27, "PBEsol": 290.27}, {"member": "OMe", "note": "1s of C in C4H10OSi, bonded to 3 H and O; its sort is unchecked against measurements", "r²SCAN": 292.48, "HSE06": 292.52, "PBEsol": 292.38}], "agreement": {"margin": 0.1, "all methods": {"on_each_member's_sign": {"agree": 2, "disagree": 0}, "on_each_pair's_order": {"agree": 1, "disagree": 0}}, "HSE06 against r²SCAN": {"on_each_member's_sign": {"agree": 2, "disagree": 0}, "on_each_pair's_order": {"agree": 1, "disagree": 0}, "mean_difference": 0.05, "mean_absolute_difference_as_percent_of_the_mean_size": 0.0, "mean_absolute_difference_in_changes_between_members_as_percent_of_their_mean_size": 0.9}, "PBEsol against r²SCAN": {"on_each_member's_sign": {"agree": 2, "disagree": 0}, "on_each_pair's_order": {"agree": 1, "disagree": 0}, "mean_difference": -0.02, "mean_absolute_difference_as_percent_of_the_mean_size": 0.0, "mean_absolute_difference_in_changes_between_members_as_percent_of_their_mean_size": 7.0}}}, {"quantity": "shift from the substrate's own line, of a surface atom that the species has changed, in eV", "methods_and_checks": ["Plane-wave PAW DFT in VASP 6.6.1, as the difference of total energies with and without a core hole, corrected on a surface for the hole's periodic images. Each functional takes the same structure, which r²SCAN+rVV10 in our DFT code relaxed, mostly from a learned potential's proposal. Each element's binding energies are tied to one measured line, so the functionals' agreement on their size shows little, and it's their changes between members that test them. The runs have a frozen core, and on our test molecules r²SCAN's 2p shifts of Al, Si, P and S were on average 6 to 7% larger than all-electron PySCF's, by up to 0.6 eV, and some metals' were off by as large a share or more. A small shift whose initial- and final-state parts nearly cancel can be off by a larger one. A member with unlike atoms of an element gives the sort that its note names. Unless the quantity names an element, that atom can be of another element from one member to the next, as the one that binds comes first. Outside metals each face has its own zero, its vacuum level, so a change of binding energy between faces includes that of their potentials, and spectra wouldn't show it as it stands. Members can differ in their site and coverage, and their own records have the known errors."], "members": [{"member": "Cl", "note": "1s of surface O bonded to Si, and to Si of the species; its sort is unchecked against measurements", "r²SCAN": 0.07, "HSE06": 0.08, "PBEsol": 0.08}, {"member": "OMe", "note": "1s of surface O bonded to Si, and to Si of the species; its sort is unchecked against measurements", "r²SCAN": -0.02, "HSE06": -0.01, "PBEsol": 0.01}], "agreement": {"margin": 0.1, "all methods": {"on_each_member's_sign": {"agree": 0, "disagree": 0, "too_close_to_tell": 2}, "on_each_pair's_order": {"agree": 0, "disagree": 0, "too_close_to_tell": 1}}, "HSE06 against r²SCAN": {"on_each_member's_sign": {"agree": 0, "disagree": 0, "too_close_to_tell": 2}, "on_each_pair's_order": {"agree": 0, "disagree": 0, "too_close_to_tell": 1}, "mean_difference": 0.01, "mean_absolute_difference_as_percent_of_the_mean_size": null, "mean_absolute_difference_in_changes_between_members_as_percent_of_their_mean_size": null}, "PBEsol against r²SCAN": {"on_each_member's_sign": {"agree": 0, "disagree": 0, "too_close_to_tell": 2}, "on_each_pair's_order": {"agree": 0, "disagree": 0, "too_close_to_tell": 1}, "mean_difference": 0.02, "mean_absolute_difference_as_percent_of_the_mean_size": null, "mean_absolute_difference_in_changes_between_members_as_percent_of_their_mean_size": null}}}]}